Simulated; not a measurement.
{"formula": "Ag2GeTe2S", "space_group": "Cmc2_1", "property": "Seebeck coefficient against doping and temperature", "of": {"carriers": "electrons"}, "method": {"name": "Boltzmann equation at a constant relaxation time, on HSE06's bands with spin–orbit coupling, as our own script fitted them to its levels and r²SCAN's", "program": "The DFT code and BoltzTraP2 26.3.1", "known_error": "In our tests on 16 doped crystals with gaps under 1 eV in r²SCAN, it missed 66 measured coefficients by 20 μV/K in the median, and nine in ten by under 70."}, "notes": ["BoltzTraP2 interpolated the bands from 212 k-points that symmetry leaves distinct, and misses further points near the edges by about 2 meV.", "Each mass is that of one parabolic band with as many electrons and the same conductivity or Seebeck coefficient. Those are of the electrons alone, and count the undoped crystal's own among them.", "The values without an axis are for grains of all orientations side by side.", "While one sign of carrier conducts, the coefficient depends on how the relaxation time changes with energy, and not on its length. The second set of values has scattering in proportion to the density of states, which in doped crystals missed measurements by more, nearly always falling short, and sometimes had the wrong sign.", "Doping only moves the Fermi level in the static crystal's bands, which is crude at 10²¹ per cm³. Phonon drag and polarons are left out, and whether the crystal can be so doped or so heated isn't calculated.", "The remaining notes are on the crystal's structure and ground state.", "r²SCAN+rVV10 puts Cu's and Ag's filled d levels too high, so such a compound's gap is typically 0.6 to 1.1 eV too narrow, and can close."], "caution": "Some of these results are doubtful; see the notes after them.", "values": {"net_doping_per_cm3": [1e+18, 1e+19, 1e+20, 1e+21], "seebeck_coefficient_microvolt_per_K": {"300 K": [-245, -90, -71, -45], "600 K": [-367, -199, -132, -74], "900 K": [-283, -312, -191, -92]}, "seebeck_coefficient_with_scattering_by_density_of_states_microvolt_per_K": {"300 K": [-197, -42, 74, 7], "600 K": [-286, -107, 23, 76], "900 K": [-319, -191, -31, 81]}, "seebeck_coefficient_by_axis_microvolt_per_K": {"a": {"300 K": [-251, -92, -81, -34], "600 K": [-370, -203, -137, -64], "900 K": [-158, -309, -194, -86]}, "b": {"300 K": [-249, -90, -85, -46], "600 K": [-372, -205, -146, -70], "900 K": [-295, -322, -201, -85]}, "c": {"300 K": [-241, -90, -60, -50], "600 K": [-363, -195, -122, -80], "900 K": [-335, -309, -186, -99]}}, "conductivity_over_relaxation_time_1e18_per_ohm_m_s": {"300 K": [0.18, 1.6, 7.4, 26], "600 K": [0.13, 1.1, 5.8, 23], "900 K": [0.16, 0.65, 4.3, 20]}, "conductivity_over_relaxation_time_by_axis_1e18_per_ohm_m_s": {"a": {"300 K": [0.11, 0.98, 4.6, 18], "600 K": [0.081, 0.7, 3.7, 15], "900 K": [0.11, 0.41, 2.7, 13]}, "b": {"300 K": [0.13, 1.2, 5.6, 25], "600 K": [0.099, 0.86, 4.6, 21], "900 K": [0.12, 0.5, 3.4, 18]}, "c": {"300 K": [0.31, 2.6, 12, 35], "600 K": [0.22, 1.9, 9.1, 34], "900 K": [0.24, 1.0, 6.7, 31]}}, "undoped_seebeck_coefficient_microvolt_per_K": {"600 K": -367, "900 K": -187}, "undoped_seebeck_coefficient_with_scattering_by_density_of_states_microvolt_per_K": {"600 K": -505, "900 K": -341}, "undoped_seebeck_coefficient_by_axis_microvolt_per_K": {"a": {"600 K": -153, "900 K": -15}, "b": {"600 K": -393, "900 K": -200}, "c": {"600 K": -459, "900 K": -274}}, "undoped_conductivity_over_relaxation_time_1e18_per_ohm_m_s": {"600 K": 0.011, "900 K": 0.13}, "undoped_conductivity_over_relaxation_time_by_axis_1e18_per_ohm_m_s": {"a": {"600 K": 0.0084, "900 K": 0.1}, "b": {"600 K": 0.0082, "900 K": 0.097}, "c": {"600 K": 0.017, "900 K": 0.18}}, "undoped_carriers_of_each_sign_per_cm3": {"600 K": 7.1e+16, "900 K": 1.4e+18}, "fermi_level_above_the_conduction_band_bottom_eV": {"300 K": [-0.01, 0.1, 0.28, 0.41], "600 K": [-0.09, 0.05, 0.22, 0.4], "900 K": [-0.18, -0.05, 0.14, 0.38]}, "conductivity_mass_in_electron_masses": {"300 K": [0.15, 0.18, 0.38, 1.1], "600 K": [0.21, 0.25, 0.49, 1.2], "900 K": [0.42, 0.45, 0.66, 1.4]}, "seebeck_mass_in_electron_masses": {"300 K": [0.14, 0.15, 0.52, 1.5], "600 K": [0.19, 0.22, 0.55, 1.3], "900 K": [0.37, 0.4, 0.64, 1.1]}, "highest_power_factor_over_relaxation_time_1e10_W_per_m_K2_s": {"300 K": 7.2, "600 K": 16, "900 K": 21}, "doping_at_that_power_factor_per_cm3": {"300 K": 4e+20, "600 K": 5e+20, "900 K": 5e+20}, "seebeck_coefficient_at_that_power_factor_microvolt_per_K": {"300 K": -68, "600 K": -104, "900 K": -132}, "with_a_coefficient_of_at_least_100_microvolt_per_K": {"highest_power_factor_over_relaxation_time_1e10_W_per_m_K2_s": {"300 K": 1.4}, "doping_at_that_power_factor_per_cm3": {"300 K": 4e+18}, "seebeck_coefficient_at_that_power_factor_microvolt_per_K": {"300 K": -134}}, "gap_of_these_bands_eV": 0.62}, "structure": {"cell": {"a": 13.102, "b": 7.352, "c": 6.824}, "sites": [["Ag", "8b", 0.1386, 0.1679, 0], ["Ge", "4a", 0, 0.355, 0.4977], ["Te", "8b", 0.1633, 0.1932, 0.3988], ["S", "4a", 0, 0.3616, 0.8517]], "relaxed_in": "r²SCAN+rVV10", "starting_structure": "a calculated one from the Alexandria database"}, "ground_state": {"method": "r²SCAN+rVV10", "program": "dft", "energy_above_hull_meV_per_atom": 59, "magnetic_order": "none"}, "notes_on_the_results": {"notes": ["The bands are r²SCAN's, corrected by a fit to HSE06's own levels at 38 k-points. Near the edges the fit misses a point that is left out of it by about 4 meV, on average.", "The bands have a gap of 0.62 eV, against a gap of 0.22 eV in r²SCAN with spin–orbit coupling.", "Within 0.3 eV of their bottom, the conduction bands have minima at Γ (one valley) and at a point near k = (0.02, 0.65, 0.18) (4 valleys, in one spin–orbit branch, 0.28 eV higher). Here k is in the reciprocal axes of the conventional cell. Valleys with a barrier of under 15 meV between them count as one. Where the coupling parts the spins, a valley that is named for a point may lie beside it.", "The undoped crystal's own electrons and holes change the coefficient by 10 μV/K or more up to 10¹⁸ per cm³ at 900 K, and the second set's often at heavier doping and lower temperature too. Those values hang on the gap, and on giving electrons and holes the same relaxation time.", "The undoped values hang on the gap, and the coefficient above all on the assumption that electrons and holes have the same relaxation time. At 600 K they hold only for a perfect crystal, since a real one's defects can outnumber so few carriers. At 300 K the gap is too wide for the sums to give them.", "The highest power factor is sought among the dopings of 10¹⁷ to 10²¹ per cm³ that give the coefficient the carriers' own sign, and leave the Fermi level within 0.5 eV of the gap. At 300 K its coefficient is under 100 μV/K in size, so the carriers' own conduction of heat would leave a poor thermoelectric."]}, "run_times": {"this_property": ["r²SCAN single point, 2 runs (12 atoms): 17 s (36 k-points) and 28 s (120 k-points) on 4 vCPUs (AMD EPYC).", "r²SCAN single point with band energies, 2 runs (12 atoms, 72 k-points): 29 s (bands at 22 k-points) and 3.0 min (bands at 86 k-points) on 4 vCPUs (AMD EPYC).", "r²SCAN+SOC single point with band energies, 7 runs (12 atoms, 72 k-points): from 20 s (bands at 8 k-points) to 62 s (bands at 62 k-points) on 16 vCPUs (AMD EPYC), summing to 4.8 min.", "Gaussian-process model of a hybrid's correction to the bands, 3 runs: 1 to 2 s each on 4 vCPUs (AMD EPYC), summing to 4 s.", "HSE06+SOC single point with band energies, 5 runs (12 atoms, 3×3×3 k-mesh, bands at 6 k-points, light settings): 1.8 to 2.2 min each on 32 vCPUs (AMD EPYC), summing to 10 min.", "BoltzTraP2, band interpolation and Boltzmann transport (12 atoms, 12 bands, 212 irreducible k-points): 10 s on 4 vCPUs (AMD EPYC).", "BoltzTraP2, band interpolation and search for valleys (12 atoms, 12 bands, 212 irreducible k-points): 6 s on 4 vCPUs (AMD EPYC).", "Together these used 6.9 vCPU-hours."]}}